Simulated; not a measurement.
{"formula": "ZrCoZn11", "space_group": "C2/m", "property": "Bader charges", "method": {"name": "r²SCAN, with Bader's analysis of the density", "program": "our DFT code", "known_error": "In our tests on over 100 crystals, our DFT code's and VASP's mean charges of an element differed by 0.01 e in the median, and by about 0.3 e at most, in perchlorates, where our DFT code's match a calculation with all the electrons."}, "notes": ["Sites are numbered by element in the order of the structure's list, and are given only where an element's atoms differ by 0.05 e or more.", "A Bader charge is not an oxidation state: in a salt it's usually smaller, and in an alloy it also counts how the atoms share the space.", "Our own script averages the atoms' charges, and gives any maximum of the density on a bond between two like atoms of a non-metal or metalloid to those atoms.", "Electrons between the atoms, as in an electride, count as an atom's unless the density has a maximum there.", "The remaining notes are on the crystal's structure and ground state.", "r²SCAN puts the magnetic metals Cr, Fe and Co too low in energy beside many of their compounds, so one that has been made can seem unstable, most of all where that element is among its competing phases.", "r²SCAN can give a metal moments that are too large, or that the real one lacks, and can choose the wrong order."], "structure": {"cell": {"a": 5.014, "b": 12.246, "c": 6.517, "beta": 112.25}, "sites": [["Zr", "2a", 0, 0, 0], ["Co", "2c", 0, 0, 0.5], ["Zn", "2d", 0, 0.5, 0.5], ["Zn", "4e", 0.25, 0.25, 0], ["Zn", "8j", 0.1137, 0.395, 0.2158], ["Zn", "8j", 0.1609, 0.171, 0.356]], "relaxed_in": "r²SCAN", "starting_structure": "a calculated one from the Alexandria database"}, "values": {"mean_charges_e": {"Zr": 1.49, "Co": -0.34, "Zn": -0.1}, "charges_of_unlike_sites_e": {"Zn1": -0.08, "Zn2": -0.15, "Zn3": -0.15, "Zn4": -0.04}, "mean_basin_volumes_Å3": {"Zr": 16.1, "Co": 13.1, "Zn": 14.2}}, "ground_state": {"method": "r²SCAN", "program": "our DFT code", "energy_above_hull_meV_per_atom": 42, "magnetic_order": "ferromagnetic"}, "run_times": {"this_property": ["Our DFT code, r²SCAN single point with Bader charges (13 atoms, 480 k-points, spin-polarised): 2.2 min on 16 vCPUs (Intel Xeon)."]}}